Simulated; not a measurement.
{"formula": "SmPt2Si2", "space_group": "P4/nmm", "property": "surface energy and work function", "of": {"face": "(0 0 1)", "terminations": ["Sm, with Pt at 1.21 Å beneath it as cut", "Si, with 2 Pt at 1.29 Å beneath it as cut"]}, "method": {"name": "r²SCAN on a slab", "program": "our DFT code", "known_error": "In our r²SCAN tests, work functions were 0.2 eV too low on average and up to 0.7 (37 faces of 16 crystals), and five elements' mean surface energies within 21% of measurement; compounds' are untested."}, "notes": ["The surface stress is rough: in our test on one face of a metal, it went from 0.8 to 1.9 N/m with the mesh and the thickness.", "The cut breaks 22.4 Sm–Pt (3.27 Å), 22.4 Sm–Si (3.22 Å) and 5.6 Pt–Si (2.41 Å) bonds per nm², for the two new faces together.", "The slab's two sides differ, so its energy and stress are their means, and any pair of numbers is in the order of the terminations.", "The slab is bare and stoichiometric. A learned potential (PET-OMat) chose its cut and starting positions, from which r²SCAN relaxed it, with its middle held. A reconstruction may have been missed, and no other thickness was tried.", "The values leave out spin–orbit coupling.", "The remaining notes are on the crystal's structure and ground state.", "Sm is calculated as trivalent, with its 4f electrons held in the core, so their moment and levels are left out. Its PAW file is pslibrary's, regenerated with an added f projector that was set by agreement with VASP.", "The ground state's values with spin–orbit coupling are our DFT code's without it, plus the changes that VASP finds in r²SCAN, since our DFT code can't add it with our PAW files that hold 4f electrons in the core."], "values": {"mean_surface_energy_J_per_m2": 1.73, "work_function_eV": [2.74, 4.64], "mean_tensile_surface_stress_averaged_over_directions_N_per_m": 0.2, "outer_atoms_move_out_from_slab_middle_A": [{"Sm": -0.19}, {"Si": -0.21}]}, "structure": {"origin_choice": 2, "cell": {"a": 4.224, "c": 9.8}, "sites": [["Sm", "2c", 0.25, 0.25, 0.255], ["Pt", "2a", 0.75, 0.25, 0], ["Pt", "2c", 0.25, 0.25, 0.6219], ["Si", "2b", 0.75, 0.25, 0.5], ["Si", "2c", 0.25, 0.25, 0.868]], "relaxed_in": "r²SCAN", "starting_structure": "a calculated one from the Materials Project", "slab": {"atoms": 20, "thickness_A": 19.6, "surface_cell": {"a": 4.22, "b": 4.22, "gamma": 90.0}}}, "ground_state": {"method": "r²SCAN", "program": "our DFT code", "energy_above_hull_meV_per_atom": 0, "magnetic_order_without_4f_moments": "none"}, "notes_on_the_results": {"notes": ["Another cut of this face gives 1.83 J/m², as the mean of its two sides."]}, "run_times": {"this_property": ["The learned potential PET-OMat, first guess at the structure, which DFT may not use (10 atoms): 11 s on 4 vCPUs (Intel Xeon).", "The learned potential PET-OMat, screening and relaxations of candidate slabs, 4 runs (at most 112 atoms): from 26 s (1 face) to 4.1 min (13 faces) on 16 vCPUs, summing to 5.8 min.", "Our DFT code, r²SCAN relaxation in a fixed cell, 6 runs (cell with vacuum): from 18 s (20 atoms, 81 k-points, 4 steps) to 2.0 min (60 atoms, 20 k-points, 6 steps) on 16 vCPUs (AMD EPYC), summing to 5.3 min.", "Our DFT code, r²SCAN single point, 8 runs: from 9 s (10 atoms, 1,183 k-points) to 1.7 min (60 atoms, 42 k-points, cell with vacuum) on 16 vCPUs (AMD EPYC), summing to 5.2 min.", "Our DFT code, r²SCAN single point, 2 runs (10 atoms): 36 s (1,248 k-points) and 50 s (1,326 k-points) on 4 vCPUs.", "Our DFT code, r²SCAN single point (30 atoms, 78 k-points, cell with vacuum): 4 s on one H100 GPU.", "Together these used 4.5 vCPU-hours and 4 s of an H100.", "These runs were for 6 cuts of its faces together."]}}